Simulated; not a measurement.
{"formula": "MgSb2H2F14", "space_group": "Pnma", "property": "spin–orbit splittings at the band edges", "method": {"name": "r²SCAN with spin–orbit coupling", "program": "dft", "known_error": "In our tests on 11 semiconductors with no atom heavier than tellurium, r²SCAN's split-off energies were typically 5% under the measured ones (in Carrier and Wei, arXiv:cond-mat/0403409), while its gaps are usually too narrow, and its spin splittings have had only one test against measurement (Sakano et al., arXiv:1205.3005)."}, "notes": ["The bands, and so the gap, were made self-consistent with spin–orbit coupling, with no atom moved.", "The crystal has an inversion, which with time reversal keeps every level twofold, so no band's spins are split.", "Coordinates of k are in the reciprocal axes of the conventional cell.", "The remaining notes are on the crystal's structure and ground state.", "The gap of a halide in r²SCAN is typically 25 to 35% too narrow, by our tests."], "structure": {"cell": {"a": 12.873, "b": 12.352, "c": 6.717}, "sites": [["Mg", "4c", 0.0912, 0.25, 0.2764], ["Sb", "4a", 0, 0, 0], ["Sb", "4c", 0.3318, 0.25, 0.9666], ["H", "8d", 0.0865, 0.0932, 0.5728], ["F", "4c", 0.2196, 0.25, 0.79], ["F", "4c", 0.2368, 0.25, 0.1927], ["F", "4c", 0.4388, 0.25, 0.7763], ["F", "4c", 0.4412, 0.25, 0.1687], ["F", "8d", 0.0257, 0.027, 0.7247], ["F", "8d", 0.0637, 0.1361, 0.0692], ["F", "8d", 0.1208, 0.1331, 0.4693], ["F", "8d", 0.1285, 0.5671, 0.0189], ["F", "8d", 0.1679, 0.5991, 0.4841]], "relaxed_in": "r²SCAN", "starting_structure": "a measured one from the Crystallography Open Database"}, "values": {"r²SCAN_gap_without_the_coupling_eV": 5.8, "r²SCAN_gap_with_the_coupling_eV": 5.8, "valence_top_at": "near k = (0, 0, 0.42)", "conduction_bottom_at": "Γ", "valence_spin_splitting_meV": 0, "valence_spin_splitting_coefficient_α_eV_Å": 0, "conduction_spin_splitting_meV": 0, "conduction_spin_splitting_coefficient_α_eV_Å": 0}, "ground_state": {"method": "r²SCAN", "program": "dft", "energy_above_hull_meV_per_atom": 4, "magnetic_order": "none"}, "notes_on_the_results": {"notes": ["Without the coupling, neither edge is a threefold level that lies clear of the other bands, so no split-off energy is given."]}, "run_times": {"this_property": ["r²SCAN+SOC single point with band energies (76 atoms, 8 k-points, with a search for the band edges over many further k-points): 75 s on 16 vCPUs (AMD EPYC)."]}}